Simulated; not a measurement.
{"formula": "La3RuAg2", "space_group": "P2/m", "property": "plasma frequency and Fermi velocity", "method": {"name": "r²SCAN", "program": "The DFT code and BoltzTraP2 26.3.1", "known_error": "In our tests on 28 metals, its plasma frequencies missed the measured ones by 13% in the median and were mostly too high, most of all in the magnets Fe and FeSn, at 1.7 and 2.6 times the measured."}, "notes": ["BoltzTraP2 interpolated the bands from 3996 irreducible k-points. The sums over the Fermi surface are at 300 K, without spin–orbit coupling. The plasma frequency is Drude's, unscreened. All electrons are taken to have one mean free path λ, which isn't calculated. Correlations that make electrons heavier are left out."], "values": {"plasma_frequency_eV": 3.62, "rms_fermi_velocity_1e5_m_per_s": 4.01, "resistivity_times_mean_free_path_1e-16_ohm_m2": 16.0, "lowest_plasma_frequency_eV": 3.46, "highest_plasma_frequency_eV": 3.84, "resistivity_times_mean_free_path_along_best_axis_1e-16_ohm_m2": 14.7, "resistivity_times_mean_free_path_along_worst_axis_1e-16_ohm_m2": 16.9}, "structure": {"cell": {"a": 5.303, "b": 7.629, "c": 8.071, "beta": 108.3}, "sites": [["La", "2i", 0, 0.2299, 0], ["La", "4o", 0.3202, 0.2273, 0.6464], ["Ru", "2m", 0.1186, 0, 0.3234], ["Ag", "1d", 0.5, 0, 0], ["Ag", "1e", 0.5, 0.5, 0], ["Ag", "2n", 0.1666, 0.5, 0.3211]], "relaxed_in": "r²SCAN", "starting_structure": "a calculated one from the Alexandria database"}, "ground_state": {"method": "r²SCAN", "program": "dft", "energy_above_hull_meV_per_atom": 57, "magnetic_order": "none"}, "notes_on_the_results": {"notes": ["The plasma frequency is 3.84 eV at 17° from the normal to the bc plane, 3.55 along b and 3.46 at 17° from c, with a root mean square of 3.62. On their own k-mesh, these sums have 0.80 states per eV and atom at the Fermi level.", "The resistivity times λ is 14.7 × 10⁻¹⁶ Ω m² at 16° from the normal to the bc plane, 16.7 at 16° from c and 16.9 along b, with a harmonic mean of 16.0."]}, "run_times": {"this_property": ["r²SCAN single point with band energies, 12 runs (12 atoms, 144 k-points): from 20 s (bands at 82 k-points) to 91 s (bands at 1,332 k-points) on 16 vCPUs (AMD EPYC), summing to 9.8 min.", "BoltzTraP2, band interpolation and Boltzmann transport, 4 runs (12 atoms, 8 bands): from 3 s (82 irreducible k-points) to 11 s (1,418 irreducible k-points) on 4 vCPUs (AMD EPYC), summing to 21 s.", "BoltzTraP2, band interpolation and Boltzmann transport (12 atoms, 8 bands, 3,996 irreducible k-points): 41 s on 32 vCPUs (Intel Xeon).", "Together these used 3.0 vCPU-hours."]}}